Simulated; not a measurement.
{"formula": "MgHgSn2P4", "space_group": "I-4", "property": "point defect", "of": {"defect": "Li on Hg's site"}, "method": {"name": "r²SCAN+rVV10 supercell at one k-point, searched from several starting structures in PBEsol, corrected for its size, and set against HSE06's band edges", "program": "VASP 6.6.1, with our DFT code for the band edges and the permittivity, and pydefect 0.10.1 for the correction", "known_error": "Twenty-four acceptors' levels were 0.26 eV from measured ones on average, and mostly too deep; formation energies were 0.5 eV off for Schottky and Frenkel pairs, nearly all in halides, and a like calculation of neutral oxygen vacancies was 0.8 eV off."}, "notes": ["Charges from +1 to −1 were calculated, in a supercell of 48 atoms whose images lie 10.9 Å apart. There, at one mean-value k-point, away from Γ, VASP relaxed nine defect structures with PBEsol, and then, with r²SCAN+rVV10, the best at each charge that the defect held. A relaxation stops, often at its first step in the second functional, once it is predicted to gain under 4 meV more in the first or 8 meV in the second, and that gain is counted. One that runs out of steps may have up to 50 meV left. The size correction (after Kumagai and Oba) uses a static permittivity of 13.6 to 13.9 by axis.", "Only the nearest neighbours are listed, so longer bonds may be left out.", "The remaining notes are on the crystal's structure and ground state.", "Without spin–orbit coupling, a narrow gap in r²SCAN+rVV10 of a compound of Sb, Te, Hg or Tl can be too wide as well as too narrow."], "caution": "Some of these results are doubtful; see the notes after them.", "structure": {"cell": {"a": 5.889, "c": 11.505}, "sites": [["Mg", "2a", 0, 0, 0], ["Hg", "2c", 0, 0.5, 0.25], ["Sn", "2b", 0, 0, 0.5], ["Sn", "2d", 0, 0.5, 0.75], ["P", "8g", 0.2457, 0.2527, 0.6237]], "relaxed_in": "r²SCAN+rVV10", "starting_structure": "a calculated one from the Open Quantum Materials Database"}, "values": {"host_band_gap_eV": 1.35, "stable_charges": [0, -1], "transition_levels": [{"charges": "0/-1", "above_valence_band_eV": 0.03, "below_conduction_band_eV": 1.32, "kind": "shallow acceptor"}], "formation_energy_with_fermi_level_at_valence_band_top_eV": {"0": 0.98, "-1": 1.01}, "formation_energy_with_fermi_level_in_mid_gap_eV": 0.34, "growth_for_these_energies": {"favours_the_defect": "most", "chemical_potentials_from_elements_at_0_K_eV": {"Li": -1.11, "Hg": 0.0}, "in_equilibrium_with": ["the phases into which the crystal would decompose, in its place", "elemental Hg", "solid MgP₄ from the Materials Project", "solid LiP₂ (structure by analogy)", "solid LiMgP from the Materials Project"]}}, "ground_state": {"method": "r²SCAN+rVV10", "program": "our DFT code", "energy_above_hull_meV_per_atom": 43, "magnetic_order": "none"}, "notes_on_the_results": {"notes": ["Aligned by the mean electrostatic potential, HSE06's valence-band top lies 0.23 eV below r²SCAN+rVV10's, and its conduction-band bottom 0.13 eV above r²SCAN+rVV10's, whose gap is 0.98 eV with the supercell's settings. These values leave out spin–orbit coupling, which narrows the ground state's gap by 0.02 eV. Unless it is said below, a deep level stays put while those edges move, so its depth changes by that edge's shift.", "The level (0/−1) is shallow: no deeper state of its hole was found by a search that began in PBEsol, and a hydrogen-like model with a calculated band mass of 0.44 free-electron masses binds it by roughly 0.031 eV.", "At a charge of −1, it has 4 P at 2.47 Å, where Hg had 4 P at 2.56 Å.", "These energies put the crystal 43 meV per atom above its competing phases of other formulas, so it is taken as level with them, which narrows the chemical potentials' range or fixes them.", "With the Fermi level at the valence-band top, the formation energy is 2.31 eV at a charge of +1. By these runs that charge is never stable, and in a larger cell the defect may not keep it.", "With the Fermi level less than 0.34 eV below the conduction-band bottom its energy is below zero, so it would form until it had pushed the Fermi level back."]}, "run_times": {"this_property": ["Our DFT code, r²SCAN single point, 2 runs (8 atoms): 6 s (4×4×4 k-mesh) and 10 s (200 k-points) on 4 vCPUs (AMD EPYC).", "Our DFT code, r²SCAN single point with band energies, 2 runs (8 atoms, 4×4×4 k-mesh): 6 s (bands at 18 k-points) and 11 s (bands at 62 k-points) on 4 vCPUs (AMD EPYC).", "Our DFT code, HSE06 single point with band energies (8 atoms, 75 k-points, bands at 2 k-points): 27 s on 16 vCPUs (AMD EPYC 9R45).", "Our DFT code, r²SCAN single point with band energies (8 atoms, 5×5×5 k-mesh, bands at 4 k-points): 28 s on 4 vCPUs (AMD EPYC 7R43).", "Our DFT code, r²SCAN DFPT Γ-point phonons, permittivity and Born charges with their ground state (8 atoms, 128 k-points, 9×9×9 k-mesh for the density and further k-points of its own for the field's response): 85 s on 16 vCPUs (Intel Xeon).", "pydefect, finite-size charge corrections, 8 runs: 1 to 3 s each on 4 vCPUs (AMD EPYC), summing to 16 s.", "Its runs, timed or not, include those on the perfect crystal, and any on an element, but not those behind its hull of competing phases."]}}